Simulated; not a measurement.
{"material": "amorphous Si₆₉Sr₃₁ oxynitride with 60% N", "family": "silicate glasses and oxynitrides", "design": {"base": "Si", "second": "Sr", "second_percent": 31, "third": null, "third_percent": 0, "fourth": null, "fourth_percent": 0, "nitrogen": 60}, "nominal_atomic_percent": {"N": 33.91, "O": 22.61, "Si": 30.0, "Sr": 13.48}, "method": "One cell of this glass, which learned potentials quenched from the melt and DFT then relaxed. One cell's values scatter about the glass's. Springs kept the hot anions from pairing. So fast a quench leaves more disorder than a real glass has, and the composition may really crystallise or unmix. VASP then calculated the cells in r²SCAN+rVV10 at one k-point, without spin. A cell counts as relaxed if no force is over 0.15 eV/Å. A learned potential proposes how the ions follow a strain or a field, and directions in which it slides are pinned. That can leave one cell's modulus a fifth too high. The moduli are Voigt's averages, an upper bound. Neighbours are counted within 1.32 times the cation's usual distance to its three nearest anions, and their means are over the cations. The mean bond length averages each kind of bond's median. The formation energy is from the elements' crystals and molecules, whose runs had their own cutoff and k-meshes, with no correction. The electrons' responses are plain r²SCAN's. The spectrum is of independent electrons on a finer mesh, with the empty bands raised by HSE06's shift. Tauc's line is fitted where α is 30,000 to 200,000 per cm, and no gap is given where it ends well below the cells' lowest transitions. The index is at 633 nm, from ε∞ in a finite field, with that spectrum's dispersion.", "check_against_measurements": {"summary": "Against measurements on dense films and bulk glasses of oxides and oxynitrides, this method's mean error, and its root-mean-square error in a change, were: density 1% low and 5% (45 cases); Young's modulus 18% low and 21% (29 cases); index 1% high and 3% (34 cases); dielectric constant κ 3% low and 37% (76 cases); Tauc gap 13% low and 23% (31 cases, and 1 with no value). Over amorphous materials of all sorts, they were 1% high and 2% for 50 bond lengths, and 1% high and 13% for 53 coordination numbers. No formation energy or thermal conductivity was compared.", "properties": {"density": {"bar": "met", "least_change_taken_as_resolved": "12%"}, "Young's modulus": {"bar": "missed, with an error in a change of 21% (23% among films), against a bar of 11% and 64% for predicting no change", "least_change_taken_as_resolved": "26%"}, "refractive index": {"bar": "missed, with an error in a change of 4.1% among films, against a bar of 3.5% and 19% for predicting no change", "least_change_taken_as_resolved": "7%"}, "dielectric constant κ": {"bar": "missed, with an error in a change of 37% (45% among films), against a bar of 15% and 90% for predicting no change", "least_change_taken_as_resolved": "45%"}, "Tauc gap": {"bar": "missed, with an error in a change of 23%, against a bar of 9% and 39% for predicting no change", "least_change_taken_as_resolved": "26%"}, "mean bond length": {"bar": "missed, with an error in a change of 2.7% among films, against a bar of 2% and 22% for predicting no change", "least_change_taken_as_resolved": "4%"}, "mean coordination number": {"bar": "missed, with an error in a change of 13% (15% among films), against a bar of 10% and 69% for predicting no change", "least_change_taken_as_resolved": "17%"}}}, "atoms_in_the_cell": {"N": 34, "O": 23, "Si": 30, "Sr": 14}, "density_g_per_cm3": 3.505, "youngs_modulus_gpa": 114.394, "mean_coordination": 4.886, "mean_bond_length_angstrom": 2.135, "formation_energy_ev_per_atom": -1.957, "static_dielectric_constant": 10.724, "refractive_index": 1.864, "tauc_gap_ev": 4.633, "bulk_modulus_gpa": 81.218, "shear_modulus_gpa": 45.206, "electronic_dielectric_constant": 3.379, "hse06_gap_between_levels_at_gamma_ev": 3.983, "failures": [], "structure_from_the_learned_potential": {"cubic_cell_side_angstrom": 11.156, "positions_angstrom": {"N": [[1.283, 11.112, 7.163], [4.072, 1.053, 7.089], [5.667, 10.186, 5.777], [3.781, 8.191, 9.433], [7.182, 6.012, 5.692], [5.703, 3.967, 0.417], [2.96, 3.844, 0.998], [4.557, 1.697, 1.755], [5.174, 1.648, 4.634], [3.307, 8.161, 3.436], [5.28, 10.11, 11.103], [9.21, 2.068, 4.972], [9.199, 1.842, 1.933], [9.91, 6.635, 6.837], [2.114, 10.222, 4.671], [8.065, 10.532, 0.556], [4.234, 2.391, 10.261], [10.824, 9.876, 11.067], [6.272, 7.123, 10.32], [0.882, 8.562, 2.397], [7.085, 5.898, 2.247], [2.158, 1.54, 2.864], [2.577, 8.955, 0.575], [2.438, 4.214, 3.826], [9.819, 5.491, 1.486], [4.027, 5.36, 9.697], [9.185, 0.229, 7.11], [1.981, 1.366, 0.194], [9.331, 6.387, 10.01], [9.222, 6.681, 3.994], [0.783, 7.68, 5.039], [6.869, 1.464, 0.073], [7.689, 5.911, 8.328], [1.597, 1.922, 5.584]], "O": [[9.144, 8.077, 0.993], [10.724, 11.011, 4.871], [3.148, 10.854, 9.61], [2.304, 6.247, 1.826], [6.315, 3.374, 2.929], [6.793, 0.76, 2.651], [8.208, 10.71, 4.572], [8.479, 8.76, 9.737], [1.005, 7.966, 7.772], [2.13, 2.049, 8.581], [8.139, 8.524, 5.738], [6.714, 1.362, 6.836], [10.214, 4.407, 8.6], [8.838, 4.127, 3.49], [0.359, 7.304, 0.092], [8.294, 2.273, 8.665], [5.262, 6.872, 7.71], [5.556, 4.453, 6.915], [6.609, 8.904, 3.602], [0.05, 3.033, 3.474], [1.362, 5.578, 6.832], [7.052, 11.087, 9.029], [4.602, 5.327, 2.571]], "Si": [[9.43, 5.766, 8.296], [7.767, 7.103, 9.645], [5.351, 0.692, 6.026], [6.012, 4.686, 1.955], [4.084, 4.148, 10.824], [3.037, 4.847, 2.37], [4.863, 6.892, 9.39], [6.418, 5.838, 7.158], [5.403, 2.233, 0.383], [6.65, 10.949, 10.621], [7.886, 0.917, 1.439], [9.246, 0.474, 5.436], [1.104, 0.107, 5.474], [9.198, 9.401, 11.11], [2.515, 7.889, 1.996], [8.61, 6.904, 5.562], [5.649, 1.873, 3.092], [1.647, 2.669, 3.952], [9.987, 6.708, 0.397], [8.667, 5.632, 2.772], [0.539, 6.972, 6.556], [9.58, 2.666, 3.431], [7.045, 9.604, 5.007], [2.842, 1.318, 9.95], [2.424, 1.227, 7.136], [1.766, 8.685, 4.127], [2.845, 2.101, 1.443], [3.79, 9.523, 10.472], [0.803, 8.843, 0.647], [7.889, 0.87, 7.942]], "Sr": [[9.783, 8.953, 3.547], [10.635, 9.688, 8.245], [8.765, 3.725, 10.761], [7.155, 3.451, 5.264], [4.09, 10.614, 3.276], [5.396, 6.953, 4.223], [0.241, 0.627, 1.611], [10.639, 2.496, 7.316], [1.748, 6.363, 9.384], [0.327, 5.68, 3.513], [5.833, 2.847, 8.534], [3.387, 9.45, 7.258], [3.172, 4.157, 6.287], [6.556, 8.294, 1.294]]}}, "structure_relaxed_by_dft": {"cubic_cell_side_angstrom": 11.135, "positions_angstrom": {"N": [[1.308, 11.054, 7.123], [4.073, 1.096, 7.103], [5.629, 10.173, 5.779], [3.739, 8.158, 9.422], [7.172, 6.001, 5.669], [5.695, 3.957, 0.386], [2.944, 3.843, 0.977], [4.545, 1.687, 1.746], [5.17, 1.665, 4.641], [3.278, 8.131, 3.443], [5.263, 10.082, 11.081], [9.201, 2.081, 4.982], [9.216, 1.819, 1.945], [9.885, 6.628, 6.826], [2.096, 10.249, 4.582], [8.045, 10.496, 0.572], [4.223, 2.369, 10.229], [10.798, 9.868, 11.039], [6.229, 7.082, 10.304], [0.851, 8.527, 2.382], [7.093, 5.894, 2.229], [2.172, 1.559, 2.87], [2.566, 8.967, 0.588], [2.472, 4.228, 3.811], [9.847, 5.468, 1.503], [3.998, 5.321, 9.629], [9.189, 0.223, 7.111], [1.957, 1.365, 0.196], [9.276, 6.346, 10.015], [9.217, 6.683, 3.988], [0.743, 7.731, 5.048], [6.868, 1.457, 0.078], [7.664, 5.895, 8.308], [1.6, 1.928, 5.585]], "O": [[9.124, 8.048, 0.993], [10.7, 11.007, 4.847], [3.129, 10.822, 9.589], [2.285, 6.245, 1.787], [6.27, 3.394, 2.916], [6.787, 0.779, 2.662], [8.176, 10.7, 4.59], [8.441, 8.723, 9.723], [1.017, 7.898, 7.783], [2.09, 2.039, 8.568], [8.116, 8.513, 5.744], [6.712, 1.366, 6.84], [10.251, 4.435, 8.594], [8.81, 4.116, 3.479], [0.355, 7.29, 0.046], [8.314, 2.274, 8.661], [5.239, 6.87, 7.677], [5.546, 4.444, 6.891], [6.593, 8.872, 3.612], [0.067, 3.055, 3.486], [1.344, 5.542, 6.722], [7.056, 11.065, 9.024], [4.595, 5.381, 2.475]], "Si": [[9.408, 5.768, 8.293], [7.725, 7.078, 9.63], [5.337, 0.707, 6.033], [6.01, 4.695, 1.915], [4.068, 4.128, 10.783], [3.033, 4.854, 2.337], [4.826, 6.866, 9.365], [6.406, 5.835, 7.133], [5.398, 2.22, 0.375], [6.64, 10.92, 10.613], [7.88, 0.914, 1.45], [9.231, 0.482, 5.441], [1.106, 0.124, 5.444], [9.174, 9.376, 11.088], [2.49, 7.879, 1.992], [8.598, 6.898, 5.553], [5.621, 1.884, 3.089], [1.664, 2.69, 3.955], [9.971, 6.683, 0.401], [8.67, 5.623, 2.768], [0.522, 6.956, 6.534], [9.579, 2.667, 3.438], [7.015, 9.588, 5.021], [2.825, 1.305, 9.93], [2.419, 1.213, 7.129], [1.735, 8.697, 4.112], [2.836, 2.105, 1.438], [3.772, 9.496, 10.454], [0.793, 8.819, 0.625], [7.891, 0.865, 7.936]], "Sr": [[9.715, 8.955, 3.519], [10.636, 9.642, 8.227], [8.831, 3.692, 10.763], [7.14, 3.441, 5.248], [4.1, 10.591, 3.251], [5.374, 6.921, 4.234], [0.279, 0.555, 1.709], [10.633, 2.501, 7.329], [1.703, 6.248, 9.355], [0.357, 5.691, 3.545], [5.882, 2.896, 8.554], [3.39, 9.387, 7.232], [3.197, 4.116, 6.294], [6.523, 8.265, 1.294]]}}, "run_times": ["melt and quench on the learned potential PET-MAD-S 1.6 (with VASP's single points, to correct its pressure), 6 runs (99 to 101 atoms): 5,174 to 9,501 s each on 4 vCPUs (AMD EPYC).", "r²SCAN+rVV10 relaxation in VASP, 6 runs (99 to 101 atoms): 253 to 1,613 s each on 16 vCPUs (AMD EPYC, Intel Xeon).", "r²SCAN response to a field in VASP, 4 runs (99 to 101 atoms): 626 to 1,836 s each on 16 vCPUs (AMD EPYC, Intel Xeon).", "r²SCAN+rVV10 force constants in VASP, 4 runs (99 to 101 atoms): 489 to 647 s each on 16 vCPUs (AMD EPYC).", "r²SCAN+rVV10 elastic constants in VASP, 6 runs (99 to 101 atoms): 736 to 1,377 s each on 16 vCPUs (AMD EPYC, Intel Xeon).", "HSE06 levels in VASP, 4 runs (99 to 101 atoms): 121 to 207 s each on 16 vCPUs (AMD EPYC, Intel Xeon).", "r²SCAN optical spectrum in VASP, 4 runs (99 to 101 atoms): 504 to 811 s each on 16 vCPUs (AMD EPYC)."]}